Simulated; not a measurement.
{"formula": "InGaO3", "space_group": "P6_3/mmc", "property": "relaxed structure and ground state", "method": {"name": "PBEsol", "program": "VASP 6.6.1", "in_general": "The crystal is relaxed with density functional theory in VASP, a plane-wave PAW code, using PBEsol, a GGA functional, with spin. DFT starts from a learned potential's guess (PET-MAD or PET-OMat) where that lies near the starting structure, and from the starting structure too where the guess goes far. A few collinear magnetic orders are tried wherever a moment survives, and the relaxation keeps the starting symmetry unless such an order lowers it. All this is at 0 K, for perfectly ordered crystals, without zero-point energy, spin–orbit coupling, a Hubbard U or long-range dispersion forces. VASP gives the energies, forces and stresses, and our own optimiser moves the atoms and the cell, with the stress corrected for the finite cutoff."}, "structure": {"cell": {"a": 3.328, "c": 12.059}, "sites": [["In", "2a", 0, 0, 0], ["Ga", "2c", "1/3", "2/3", 0.25], ["O", "2b", 0, 0, 0.25], ["O", "4f", "1/3", "2/3", 0.0871]], "relaxed_in": "PBEsol", "starting_structure": "a measured one from the Crystallography Open Database", "before_relaxation": {"space_group": "P6_3/mmc", "cell": {"a": 3.31, "c": 12.039}, "sites": [["In", "2a", 0, 0, 0], ["Ga", "2c", "1/3", "2/3", 0.25], ["O", "2b", 0, 0, 0.25], ["O", "4f", "1/3", "2/3", 0.0861]]}}, "values": {"volume_Å3_per_atom": 11.57, "density_g_per_cm3": 6.68, "formation_energy_eV_per_atom": -1.795, "band_gap_eV": 1.5, "least_direct_gap_eV": 1.75, "magnetic_order": "none"}, "measured": ["Measured at an unlisted temperature: a = 3.310 Å and c = 12.039 Å (Shannon and Prewitt, Journal of Inorganic and Nuclear Chemistry 30, 1389, 1968; COD 4031807). The relaxed volume is 1.3% larger. In the measured cell, the relaxed fractional coordinates put every atom within 0.02 Å of its measured place."], "notes_on_the_results": {"notes": ["Relaxed InGaO₃: space group P6_3/mmc, 10 atoms in the primitive cell, 11.57 Å³ per atom, 6.68 g/cm³", "Neighbours: In has 6 O at 2.19 Å [InO₆ octahedron, angles 81 to 99°]. Ga has 5 O (3 at 1.92 and 2 at 1.96 Å) [GaO₅ trigonal bipyramid]. O1 has 3 Ga at 1.92 Å. O2 has 1 Ga at 1.96 Å and 3 In at 2.19 Å. The shortest In–In distance is 3.33 Å, Ga–Ga 3.33 Å and In–Ga 3.58 Å.", "Formation energy: −1.795 eV per atom, from tetragonal In (space group I4/mmm), α-Ga (space group Cmce) and O₂ molecules.", "Magnetism: no moments survive from a start with parallel spins.", "Band gap (PBEsol): 1.50 eV, indirect, from a point near k = (0.25, 0, 0) to Γ. The least direct gap is 1.75 eV, at Γ. Here k is in the reciprocal axes of the conventional cell."]}, "run_times": {"this_calculation": ["VASP, PBEsol single point, 2 runs (10 atoms): 23 s (243 k-points) and 48 s (72 k-points, spin-polarised, light settings) on 16 vCPUs.", "The learned potential PET-OMat, finite-difference Hessian to precondition DFT's relaxation (10 atoms): 9 s on 4 vCPUs (Intel Xeon).", "VASP, PBEsol relaxation (10 atoms, 72 k-points, 3 steps): 74 s on 16 vCPUs (AMD EPYC).", "VASP, PBEsol single point with band energies (10 atoms, 98 k-points, bands at 89 k-points): 51 s on 16 vCPUs (AMD EPYC).", "Together these used 53 vCPU-minutes."]}}